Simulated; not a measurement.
{"property": "the formation energy and dipole of a step, from a vicinal face", "crystal": "fcc Co", "terrace": "(111)", "step": "the B step (close-packed, with a triangular microfacet)", "vicinal_face": "(221)", "PBEsol_sizes_ang": {"terraces' width": 7.07, "step's period": 2.45, "step's height": 2.0}, "series": ["The B step (close-packed, with a triangular microfacet) on fcc Co(111), by the terraces' width", "The B step (close-packed, with a triangular microfacet) between (111) terraces, on the (221) faces of fcc crystals, by the crystal"], "method": "Plane-wave PAW DFT in VASP 6.6.1, in r²SCAN+rVV10, PBEsol, RPBE and LDA, with the dataset Co (made for PBE), a cutoff of 400 eV and 0.3 eV of first-order Methfessel–Paxton smearing, from which the energies are extrapolated to none. In rVV10, b is 11.95. PBEsol relaxed the atoms, keeping their symmetry, until no force passed 0.008 eV/Å, with rough real-space projectors and 40 k-points in the whole zone. Each method's energy is a single point on that structure, stretched to the method's own bulk lattice, on 224 k-points in PBEsol and as dense a mesh in the others. Each slab's energy includes a small correction for the truncation of its Ewald sum. The runs began ferromagnetic, with collinear spins. There is no spin–orbit, zero-point or thermal term. No reconstruction was tried, though some real faces and edges have one.", "definitions": "A vicinal face is a regular staircase of terraces and steps, each one layer high. The step's energy is the face's energy less that of its terraces, for each period or length of step, so it includes the steps' interaction at this spacing. The terraces' part is read from a straight line through the energies of relaxed flat slabs of 4 to 13 layers, whose single points have 2025 k-points, at as many Co atoms for the area projected on the terrace. That fit, and the mean that gives the terrace's work function, weight the thicker slabs more. The dipole is the fall in the work function from the flat terrace's, times the face's area for each period of step and the vacuum's permittivity, and is positive with its positive end outward. Each slab was cut from the bulk crystal with a centre of inversion, so that its two faces are alike, and no atom is held. Lengths are in Å, and atoms are listed from the outermost in. Neighbours are those within 2.94 Å as cut. An atom's move and the mean change in its distances to them are from the slab as cut. Its d centre is the mean energy of its filled d states, relative to the Fermi level. Its moment is that within its PAW sphere.", "known_errors": "This method missed our check against 13 measured step energies, some of which are free energies at high temperature. r²SCAN+rVV10's median error was 17% (PBEsol 11%, LDA 14%, RPBE 41%), within our mark of 20%, but only 61% of clearly different pairs came in the right order, where we asked for 80%. Its eight values on Cu, Ag, Pt and Pb were all within 20%, and two on TiN(100) within 31%. On Nb(110) it was five times the measured value, whose surface probably held oxygen. Its dipoles were 28% under the measured one on Cu(111), and 76% under on Pt(111). In PBEsol tests, steps' energies on Cu(111), Cu(100), Ru(0001), Mo(110) and Ir(111) stayed within ±1.5% in slabs 16 to 24 Å thick. Al's were up to 17% higher at 18 Å than at 24 Å with a denser k-mesh and wider smearing, and their dipoles were up to 3.5 times as large, or of the other sign. From 24 to 36 Å, four of Al's then stayed within ±3%, though their dipoles still moved by 10 to 28%. One on Ir(110) varied by ±9% from 18 to 30 Å, one on Pb(100) by ±10% from 18 to 24 Å, and one on Pb(111) by ±13% from 18 to 36 Å. On wide terraces of Cu and Ag, a k-mesh 1.7 times as dense each way moved them by 1 to 3%. Relaxing in each method moved those on Cu, Ru, Mo and TiN(100) by at most 0.5%. None of 13 steps found a lower structure when shaken in a cell twice as long. For cobalt, r²SCAN+rVV10 may be unreliable. Unlike PBEsol, RPBE and the LDA, it puts the fcc crystal below the hcp one in our runs, and its energies of steps on fcc Co(100) are 53 to 71% above PBEsol's.", "step_energy_meV_per_period": {"r²SCAN+rVV10": 439, "PBEsol": 466, "RPBE": 375, "LDA": 494}, "step_energy_meV_per_ang": {"r²SCAN+rVV10": 177.4, "PBEsol": 190.4, "RPBE": 149.2, "LDA": 204.0}, "agreement": "The methods agree on its sign, and their range is 27% of their mean.", "changes_in_PBEsol's_energy_per_period_in_numerical_checks": {"a slab about 13 Å thick in place of 18": "+4 meV (1%)", "a k-mesh about 1.25 times as coarse each way": "+1 meV (0%)", "the two flat slabs of the nearest thicknesses in place of the line through all": "-3 meV (1%)"}, "vicinal_face's_surface_energy_J_per_m2": {"r²SCAN+rVV10": 2.978, "PBEsol": 2.778, "RPBE": 2.084, "LDA": 3.031}, "vicinal_face's_work_function_eV": {"r²SCAN+rVV10": 4.76, "PBEsol": 4.73, "RPBE": 4.41, "LDA": 5.03}, "step_dipole_debye_per_period": {"r²SCAN+rVV10": 0.21, "PBEsol": 0.211, "RPBE": 0.201, "LDA": 0.192}, "change_in_PBEsol's_dipole_on_the_thinner_slab": "-0.004 debye (2%)", "in_PBEsol": {"missing_neighbours_per_period_beyond_the_terraces'": 2.0, "estimate_from_the_terrace's_energy_and_square_roots_of_neighbour_counts_meV_per_period": 595, "fall_in_the_step's_energy_by_relaxation_meV_per_period": 34, "slab": {"face": "(221)", "atoms": {"Co": 30}, "thickness_in_the_terrace's_layers": 9.0, "cell_ang": [[2.448, 0.0, 0.0], [0.0, 7.345, 0.0], [0.0, 0.0, 28.7]], "upper_face's_atoms_that_lack_neighbours": ["Co at 0.61 0.17 22.61; 7 neighbours; moved by +0.00 -0.03 -0.11; bonds -2.1%; d centre -2.00 eV; 1.79 μB", "Co at 1.84 5.51 22.09; 9 neighbours; moved by +0.00 +0.00 -0.05; bonds -1.2%; d centre -2.09 eV; 1.70 μB", "Co at 0.61 3.48 21.54; 9 neighbours; moved by +0.00 +0.01 -0.02; bonds -0.8%; d centre -2.10 eV; 1.73 μB", "Co at 1.84 1.45 21.03; 11 neighbours; moved by +0.00 +0.03 +0.04; bonds -0.3%; d centre -2.21 eV; 1.60 μB"]}}, "terrace's_surface_energy_J_per_m2": {"r²SCAN+rVV10": 2.698, "PBEsol": 2.455, "RPBE": 1.836, "LDA": 2.682}, "terrace's_work_function_eV": {"r²SCAN+rVV10": 5.19, "PBEsol": 5.17, "RPBE": 4.81, "LDA": 5.44}, "bulk_lattices_ang": {"r²SCAN+rVV10": {"a": 3.503}, "PBEsol": {"a": 3.462}, "RPBE": {"a": 3.552}, "LDA": {"a": 3.426}}, "bulk_moments_muB": {"r²SCAN+rVV10": 1.88, "PBEsol": 1.62, "RPBE": 1.7, "LDA": 1.53}, "run_times": ["r²SCAN+rVV10 fit of a bulk lattice, in VASP (1 atoms): 258 s on 16 vCPUs (AMD EPYC).", "PBEsol fit of a bulk lattice, in VASP (1 atoms): 46 s on 16 vCPUs (Intel Xeon).", "RPBE fit of a bulk lattice, in VASP (1 atoms): 104 s on 16 vCPUs (AMD EPYC).", "LDA fit of a bulk lattice, in VASP (1 atoms): 99 s on 16 vCPUs (AMD EPYC).", "PBEsol relaxation of a slab, in VASP, 12 runs (4 to 30 atoms): 166 to 3,579 s each on 16 vCPUs (AMD EPYC, Intel Xeon).", "r²SCAN+rVV10 single point of a slab, in VASP, 13 runs (4 to 30 atoms): 410 to 10,758 s each on 16 vCPUs (AMD EPYC, Intel Xeon).", "PBEsol single point of a slab, in VASP, 15 runs (4 to 30 atoms): 155 to 3,117 s each on 16 vCPUs (AMD EPYC, Intel Xeon).", "RPBE single point of a slab, in VASP, 12 runs (4 to 30 atoms): 95 to 2,959 s each on 16 vCPUs (AMD EPYC, Intel Xeon).", "LDA single point of a slab, in VASP, 14 runs (4 to 30 atoms): 125 to 4,674 s each on 16 vCPUs (AMD EPYC, Intel Xeon)."]}